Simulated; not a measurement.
{"formula": "Cu6AuAl", "space_group": "P-6m2", "property": "Mössbauer parameters", "of": {"nucleus": "197Au"}, "method": {"name": "r²SCAN", "program": "dft", "known_error": "Those of linear gold(I) were 11 to 38% too small, and those of square-planar gold(III) up to 1.9 mm/s off, most of all where the measured one is near zero."}, "notes": ["Spin–orbit coupling is left out, which can move the gradients at and beside Au. In our tests it moved some heavy elements' by next to nothing, and Bi's in Bi₂Se₃ by over half."], "values": {"sites": {"Au": {"isomer_shift_mm_per_s": null, "quadrupole_splitting_mm_per_s": 0.2, "Vzz_1e21_V_per_m2": 1.9, "asymmetry": 0, "Vzz_axis": "along c"}}}, "structure": {"cell": {"a": 5.24, "c": 4.244}, "sites": [["Cu", "3j", 0.5005, 0.4995, 0], ["Cu", "3k", 0.8265, 0.1735, 0.5], ["Au", "1a", 0, 0, 0], ["Al", "1d", "1/3", "2/3", 0.5]], "relaxed_in": "r²SCAN", "starting_structure": "a calculated one from the Alexandria database"}, "ground_state": {"method": "r²SCAN", "program": "dft", "energy_above_hull_meV_per_atom": 25, "magnetic_order": "none"}, "notes_on_the_results": {"notes": ["The parameters are for atoms at rest. Velocities are for the γ ray of 77.3 keV. The splitting has the sign of eQVzz, for the ground level's tabulated quadrupole moment Q of +547 mb (Stone, IAEA, INDC(NDS)-0833, 2021).", "At Au the isomer shift comes out as +2.36 mm/s.", "At Au, a coarser mesh of k-points changes the quadrupole splitting by 0.05 mm/s.", "By Löwdin's projections in the DFT code, Au's d orbitals hold 9.73 electrons, and dxy + dx²−y² − (dxz + dyz)/2 − dz² is 0.00, with z along the axis of Vzz. These counts move charge from anions to cations, so they compare only between sites with like neighbours, and to about 0.03 electron. A positive imbalance makes Vzz more positive, but uneven p orbitals, which aren't counted, often outweigh it.", "The isomer shift is against a source in Pt, from the density at the nucleus by a straight line that is fitted to the measured shifts of 12 sites. It misses those by nearly a fifth of their range, so the shift isn't given as a value."]}, "run_times": {"this_property": ["r²SCAN single point with electric field gradients (8 atoms, 4,864 k-points): 53 s on 4 vCPUs (Intel Xeon).", "r²SCAN single point with electric field gradients on a coarser k-mesh as a check (8 atoms, 2,160 k-points): 50 s on 4 vCPUs (Intel Xeon).", "r²SCAN single point (8 atoms, 1,200 k-points): 22 s on 4 vCPUs (AMD EPYC).", "Together these used 8.3 vCPU-minutes."]}}